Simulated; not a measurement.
{"formula": "SrFeNpO5", "space_group": "C2/c", "property": "Mössbauer parameters", "of": {"nucleus": "237Np"}, "method": {"name": "r²SCAN", "program": "dft", "known_error": "In our tests its isomer shifts missed 6 measured ones by 6 mm/s on average, of a range of 92."}, "notes": ["The parameters are for atoms at rest. They are calculated with harder PAW data than usual. Velocities are for the γ ray of 59.54 keV. They are calculated without the U, on the structure and in the magnetic order that r²SCAN+U gave. The coupling is eQVzz, for the ground level's tabulated quadrupole moment Q of +3886 mb (Stone, IAEA, INDC(NDS)-0833, 2021).", "The isomer shift is against NpAl₂, from the density at the nucleus by a straight line that is fitted to the measured shifts of 6 sites. So few sites, of which only one is in a metal, make the known error itself unsure. The one of Np(VI) was missed by 16 mm/s when it was left out of the fit. We haven't compared this nucleus's calculated couplings with measured ones.", "Spin–orbit coupling is left out, which can move the gradients at and beside Np. In our tests it moved some heavy elements' by next to nothing, and Bi's in Bi₂Se₃ by over half.", "The gradients are those of the magnetic state, whose order, uneven filling of the orbitals or slight distortion can give a site a gradient or an asymmetry that the structure's symmetry forbids.", "The line was fitted to shifts from −57 to +35 mm/s, so one outside that range may be further off.", "The remaining notes are on the crystal's structure and ground state.", "The ground state's moments on neptunium are the spins alone, without the orbital moments that spin–orbit coupling brings. The real moments on neptunium, and their order, may be quite different, or they may vanish.", "In our tests on oxides, the gap in r²SCAN with a U missed measured ones by 0.5 eV on average, and was about as often too wide as too narrow.", "With spin–orbit coupling a gap in r²SCAN+U is usually too narrow, so it needn't be nearer the real one than the gap without.", "r²SCAN+U can choose the wrong magnetic order, or give one to a crystal that really has none."], "caution": "The crystal's structure or ground state is in some doubt; see the notes after the results.", "structure": {"cell": {"a": 6.77, "b": 9.786, "c": 7.987, "beta": 112.99}, "sites": [["Sr", "4e", 0, 0.3239, 0.25], ["Fe", "4e", 0, 0.6835, 0.25], ["Np", "4a", 0, 0, 0], ["O", "4e", 0, 0.0712, 0.25], ["O", "8f", 0.0844, 0.1999, 0.5895], ["O", "8f", 0.1863, 0.4592, 0.9162]], "relaxed_in": "r²SCAN+U (U = 2.5 eV on Fe and 1 eV on Np)", "starting_structure": "a calculated one from the Alexandria database"}, "values": {"sites": {"Np": {"isomer_shift_mm_per_s": -59, "quadrupole_coupling_mm_per_s": null}}}, "ground_state": {"method": "r²SCAN+U", "program": "dft", "energy_above_hull_meV_per_atom": 135, "magnetic_order": "ferromagnetic"}, "notes_on_the_results": {"notes": ["At Np the calculation gives a quadrupole coupling eQVzz of −46.47 mm/s, from Vzz = −23.7 at 80° to its shortest bond (to O) and η = 0.45, with Vzz in 10²¹ V/m².", "No quadrupole coupling is given as a value, since the f shell may be partly filled, and this calculation can't be relied on for which of its orbitals are filled.", "No hyperfine field is given, since at Np it usually comes mostly from the 5f electrons' orbital moment, which needs spin–orbit coupling.", "The remaining notes are on the crystal's structure and ground state.", "The electrons with a U may settle in several states, and this is the lowest that a search found in this cell."]}, "run_times": {"this_property": ["r²SCAN single point (16 atoms, 45 k-points, spin-polarised): 61 s on 4 vCPUs (Intel Xeon).", "r²SCAN single point (16 atoms, 160 k-points, spin-polarised): 42 s on 16 vCPUs (Intel Xeon).", "r²SCAN single point with electric field gradients (16 atoms, 160 k-points, spin-polarised, 800 eV cutoff): 2.0 min on 16 vCPUs (Intel Xeon).", "Together these used 47 vCPU-minutes."]}}